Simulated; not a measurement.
{"formula": "La5RhSn2", "space_group": "Pbam", "property": "electric field gradients and quadrupole couplings", "method": {"name": "r²SCAN", "program": "dft", "known_error": "In our tests on 74 crystals, 83 quadrupole couplings of various elements lay typically 10% from the measured ones, and within 25% four times in five, though small ones can be far off."}, "notes": ["The gradients are for atoms at rest. Vzz is the tensor's principal value of largest size. A coupling is the size of eQVzz/h, for the isotope's tabulated quadrupole moment Q (Stone, IAEA, INDC(NDS)-0833, 2021). A site's number counts its element's sites in the structure's order.", "Spin–orbit coupling is left out, which can move the gradients at and beside Sn. In our tests it moved some heavy elements' by next to nothing, and Bi's in Bi₂Se₃ by over half."], "caution": "Some of these results are doubtful; see the notes after them.", "structure": {"cell": {"a": 8.382, "b": 12.638, "c": 4.858}, "sites": [["La", "2a", 0, 0, 0], ["La", "4g", 0.1257, 0.3029, 0], ["La", "4h", 0.1957, 0.5672, 0.5], ["Rh", "2c", 0, 0.5, 0], ["Sn", "4h", 0.0855, 0.8289, 0.5]], "relaxed_in": "r²SCAN", "starting_structure": "a calculated one from the Alexandria database"}, "values": {"sites": {"La1": {"Vzz_1e21_V_per_m2": 21.4, "asymmetry": 0.32, "Vzz_axis": "at 90° to its shortest bond (to Sn)", "isotope": "139La", "quadrupole_coupling_size_MHz": 107, "highest_NQR_line_MHz": 22.6}, "La2": {"Vzz_1e21_V_per_m2": 14.2, "asymmetry": 0.24, "Vzz_axis": "towards a neighbouring Rh", "isotope": "139La", "quadrupole_coupling_size_MHz": 70.9, "highest_NQR_line_MHz": 15.1}, "La3": {"Vzz_1e21_V_per_m2": -5.29, "asymmetry": 0.78, "Vzz_axis": "along b", "isotope": "139La", "quadrupole_coupling_size_MHz": 26.3, "highest_NQR_line_MHz": 5.27}, "Rh": {"Vzz_1e21_V_per_m2": 22.1, "asymmetry": 0.07}, "Sn": {"Vzz_1e21_V_per_m2": 4.89, "asymmetry": 0.32}}}, "ground_state": {"method": "r²SCAN", "program": "dft", "energy_above_hull_meV_per_atom": 0, "magnetic_order": "none"}, "notes_on_the_results": {"notes": ["At Rh and Sn, a coarser mesh of k-points may change the gradient by up to a quarter, or by 0.04 × 10²¹ V/m² where it is small."]}, "run_times": {"this_property": ["r²SCAN single point with electric field gradients, 2 runs (16 atoms): 18 s (384 k-points) and 19 s (160 k-points) on 16 vCPUs (AMD EPYC)."]}}